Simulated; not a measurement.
{"formula": "NOF", "space_group": "P2_12_12_1", "property": "spin–orbit splittings at the band edges", "method": {"name": "r²SCAN with spin–orbit coupling", "program": "dft", "known_error": "In our tests on 11 semiconductors with no atom heavier than tellurium, r²SCAN's split-off energies were typically 5% under the measured ones (in Carrier and Wei, arXiv:cond-mat/0403409), while its gaps are usually too narrow, and its spin splittings have had only one test against measurement (Sakano et al., arXiv:1205.3005)."}, "notes": ["The bands, and so the gap, were made self-consistent with spin–orbit coupling, with no atom moved.", "Coordinates of k are in the reciprocal axes of the conventional cell.", "The remaining notes are on the crystal's structure and ground state.", "In a crystal of molecules, the gap in r²SCAN+rVV10 was typically 35 to 45% narrower than by G₀W₀ in our tests."], "values": {"r²SCAN_gap_without_the_coupling_eV": 3.46, "r²SCAN_gap_with_the_coupling_eV": 3.46, "valence_top_at": "zone-boundary point k = (0, 0.5, 0.5)", "conduction_bottom_at": "Γ", "valence_spin_splitting_meV": 0, "conduction_spin_splitting_meV": 0, "conduction_spin_splitting_coefficient_α_eV_Å": "under 0.05"}, "structure": {"cell": {"a": 3.836, "b": 4.151, "c": 10.08}, "sites": [["N", "4a", 0.1823, -0.0133, 0.0904], ["O", "4a", 0.0866, 0.0499, 0.6543], ["F", "4a", 0.0078, 0.3507, 0.1233]], "relaxed_in": "r²SCAN+rVV10", "starting_structure": "a calculated one from the Materials Project"}, "ground_state": {"method": "r²SCAN+rVV10", "program": "dft", "energy_above_hull_meV_per_atom": 0, "magnetic_order": "none"}, "notes_on_the_results": {"notes": ["Without the coupling, neither edge is a threefold level that lies clear of the other bands, so no split-off energy is given.", "Spins at the valence edge: the band's two branches lie within 1 meV of each other. At the zone-boundary point k = (0, 0.5, 0.5) the level is fourfold, or nearly, so no one linear coefficient describes it.", "Spins at the conduction edge: the band's two branches lie within 1 meV of each other. Near Γ they have no splitting that is linear in k, or one with a coefficient under 0.05 eV Å."]}, "run_times": {"this_property": ["r²SCAN single point, 2 runs (12 atoms): 6 s (60 k-points) and 13 s (240 k-points) on 4 vCPUs (Intel Xeon 6975P-C).", "r²SCAN single point with band energies, 3 runs (12 atoms, 60 k-points): from 5 s (bands at 23 k-points) to 11 s (bands at 102 k-points) on 4 vCPUs (Intel Xeon 6975P-C), summing to 24 s.", "r²SCAN+SOC single point with band energies (12 atoms, 60 k-points, with a search for the band edges over many further k-points): 17 s on 16 vCPUs (AMD EPYC).", "Together these used 7.4 vCPU-minutes."]}}